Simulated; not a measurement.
{"formula": "SrCoF6", "space_group": "C2/m", "property": "magnetic ground state among collinear orders", "method": {"name": "r²SCAN+U (U = 2.3 eV on Co)", "program": "dft", "known_error": "On oxides and halides with a U in our tests, it told rightly whether a magnet has a net moment or is an antiferromagnet in 158 of 184, missed measured ordered moments by 0.3 μB on average, and gave an order to 10 of 11 that really have none. Its competing phases and elements may have used one too. Put on one zero, their energies agreed within 0.13 meV per atom in nine of ten, but about one magnetic run in fifty ended in another state."}, "notes": ["The moments are spins alone, and a site's is that within a sphere whose radius is about 0.4 of its atom's shortest bond.", "In our tests on five chlorides and bromides, the gap in r²SCAN with a U was up to 1.5 eV too narrow. We have tested no fluoride, whose gap may be several eV too narrow.", "With a U, an order of the d orbitals can distort a crystal far more than it really does."], "caution": "Some of these results are doubtful; see the notes after them.", "values": {"magnetic_order": "antiferromagnetic", "kind_of_order_is_decided_in_this_method": true, "net_moment_μB_per_formula_unit": 0.0, "site_moments_μB": {"Co": [0.89, -0.89]}, "list_of_orders": [{"order": "the ground state's order (spins opposed in all of the Co–Co pairs at 4.61 Å and half at 4.69 Å)", "energy_meV_per_magnetic_atom": -1.3}, {"order": "spins opposed in all of the Co–Co pairs at 4.61 Å and none at 4.69 Å", "energy_meV_per_magnetic_atom": -1.2}, {"order": "spins opposed in all of the Co–Co pairs at 4.61 Å and all at 4.69 Å", "energy_meV_per_magnetic_atom": -1.1}, {"order": "spins opposed in half of the Co–Co pairs at 4.61 Å and half at 4.69 Å", "energy_meV_per_magnetic_atom": -1.0}, {"order": "parallel spins", "energy_meV_per_magnetic_atom": 0}]}, "structure": {"cell": {"a": 6.077, "b": 7.145, "c": 4.614, "beta": 104.02}, "sites": [["Sr", "2a", 0, 0, 0], ["Co", "2d", 0, 0.5, 0.5], ["F", "4i", 0.2224, 0, 0.5705], ["F", "8j", 0.1037, 0.3272, 0.7767]], "relaxed_in": "r²SCAN+U (U = 2.3 eV on Co)", "starting_structure": "a calculated one, made by putting other elements into a structure from the Materials Project or the Crystallography Open Database and relaxing it with the learned potential PET-OMat"}, "ground_state": {"method": "r²SCAN+U", "program": "dft", "energy_above_hull_meV_per_atom": 0}, "notes_on_the_results": {"notes": ["By their coarse meshes of k-points, the list's energies can be several meV off.", "The crystal's structure is within 0.1 Å of space group R-3m.", "The crystal's relaxation began in space group R-3m with 8 atoms in the primitive cell, and didn't keep that symmetry.", "Spins are opposed in all of the Co–Co pairs at 4.61 Å and in half at 4.69 Å. The spins form alternating (−1 1 1) layers, 3.5 Å apart.", "This is the lowest state found from 12 collinear starts. The list's distances and energies, per Co, are from rougher runs with fewer k-points, on the structure relaxed from parallel spins. With the full k-points, and relaxed only where that promised a gain, this state lies 1.3 meV per Co below parallel spins. Relaxing this order promised next to no gain, so its structure is the one to which the parallel start relaxed. The list leaves out further states, from −0.4 up.", "The electrons with a U may settle in several states, and this is the lowest that a search found in this cell. The orbitals with a U have less symmetry than the starting structure, and the atoms were free to follow. With parallel spins, the high-spin state, with moments of up to 3.4 μB, lies 67 meV per atom higher."]}}